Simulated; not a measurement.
{"formula": "Ge7F16", "space_group": "Cc", "property": "infrared spectrum", "method": {"name": "r²SCAN+rVV10, from the harmonic vibrations at Γ and the Born charges, with the response to a field in r²SCAN", "program": "dft", "known_error": "In our tests of r²SCAN on 200 measured infrared and Raman lines of 41 crystals, half of the frequencies were within 1.6% and nine in ten within 7%, soft ones worst, but no intensity was compared with a measurement."}, "notes": ["By symmetry, the optical modes are 67A′ + 68A″, seen in both Raman and infrared spectra.", "Only a few kinds of bond are examined in naming a mode's motion, so it may also stretch others.", "The lines are at their harmonic, transverse frequencies. Stability away from Γ wasn't calculated. Intensities are areas, averaged over directions and for a mole of the formula as it's written. A relative one has the largest as 100. Brackets give the direction of the field that is absorbed. Only the main shares of the kinetic energy are given.", "The remaining notes are on the crystal's structure and ground state.", "The gap of a halide in r²SCAN+rVV10 is typically 25 to 35% too narrow, by our tests."], "caution": "Some of these results are doubtful; see the notes after them.", "structure": {"cell": {"a": 17.753, "b": 7.405, "c": 10.041, "beta": 89.93}, "sites": [["Ge", "4a", 0, 0.0583, 0], ["Ge", "4a", 0.0712, 0.4144, 0.6649], ["Ge", "4a", 0.1373, 0.1462, 0.2889], ["Ge", "4a", 0.2181, 0.3239, 0.95], ["Ge", "4a", 0.282, 0.1679, 0.5973], ["Ge", "4a", 0.3529, 0.3911, 0.2349], ["Ge", "4a", 0.4257, 0.0692, 0.8897], ["F", "4a", 0.0624, 0.1428, 0.4365], ["F", "4a", 0.069, 0.3287, 0.2165], ["F", "4a", 0.0784, 0.0234, 0.7126], ["F", "4a", 0.138, 0.4568, 0.9039], ["F", "4a", 0.1598, 0.143, 0.0077], ["F", "4a", 0.2186, 0.4269, 0.1117], ["F", "4a", 0.2189, 0.2257, 0.7831], ["F", "4a", 0.2802, 0.4941, 0.3898], ["F", "4a", 0.3004, 0.1954, 0.9901], ["F", "4a", 0.338, 0.023, 0.7026], ["F", "4a", 0.3481, 0.3659, 0.6574], ["F", "4a", 0.3734, 0.136, 0.4486], ["F", "4a", 0.4312, 0.4956, 0.3457], ["F", "4a", 0.4464, 0.3779, 0.0875], ["F", "4a", 0.4896, 0.1147, 0.292], ["F", "4a", 0.4931, 0.0079, 0.0452]], "relaxed_in": "r²SCAN+rVV10", "starting_structure": "a calculated one from the Materials Project"}, "values": {"infrared_active_lines": 135, "strongest_line_cm-1": 443, "its_intensity_km_per_mol": 462, "total_intensity_km_per_mol": 8960, "highest_polar_longitudinal_frequency_cm-1": 640, "lines": [{"frequency_cm-1": 32, "symmetry": "A′ (⊥ b)", "relative_intensity": 5, "raman_active": true, "kinetic_energy": "Ge 67%, F 33%"}, {"frequency_cm-1": 39, "symmetry": "A″ (∥ b)", "relative_intensity": 2, "raman_active": true, "kinetic_energy": "Ge 76%, F 24%"}, {"frequency_cm-1": 45, "symmetry": "A″ (∥ b)", "relative_intensity": 0, "raman_active": true, "kinetic_energy": "F 68%, Ge 32%"}, {"frequency_cm-1": 47, "symmetry": "A′ (⊥ b)", "relative_intensity": 25, "raman_active": true, "kinetic_energy": "Ge 56%, F 44%"}, {"frequency_cm-1": 53, "symmetry": "A′ (⊥ b)", "relative_intensity": 2, "raman_active": true, "kinetic_energy": "F 73%, Ge 27%"}, {"frequency_cm-1": 54, "symmetry": "A″ (∥ b)", "relative_intensity": 0, "raman_active": true, "kinetic_energy": "Ge 61%, F 39%"}, {"frequency_cm-1": 56, "symmetry": "A″ (∥ b)", "relative_intensity": 0, "raman_active": true, "kinetic_energy": "Ge 60%, F 40%"}, {"frequency_cm-1": 59, "symmetry": "A″ (∥ b)", "relative_intensity": 5, "raman_active": true, "kinetic_energy": "Ge 75%, F 25%"}, {"frequency_cm-1": 60, "symmetry": "A′ (⊥ b)", "relative_intensity": 8, "raman_active": true, "kinetic_energy": "Ge 56%, F 44%"}, {"frequency_cm-1": 61, "symmetry": "A″ (∥ b)", "relative_intensity": 0, "raman_active": true, "kinetic_energy": "Ge 59%, F 41%"}, {"frequency_cm-1": 61, "symmetry": "A′ (⊥ b)", "relative_intensity": 3, "raman_active": true, "kinetic_energy": "Ge 64%, F 36%"}, {"frequency_cm-1": 63, "symmetry": "A′ (⊥ b)", "relative_intensity": 22, "raman_active": true, "kinetic_energy": "Ge 68%, F 32%"}, {"frequency_cm-1": 66, "symmetry": "A″ (∥ b)", "relative_intensity": 8, "raman_active": true, "kinetic_energy": "Ge 54%, F 46%"}, {"frequency_cm-1": 69, "symmetry": "A″ (∥ b)", "relative_intensity": 1, "raman_active": true, "kinetic_energy": "Ge 57%, F 43%"}, {"frequency_cm-1": 70, "symmetry": "A′ (⊥ b)", "relative_intensity": 3, "raman_active": true, "kinetic_energy": "Ge 52%, F 48%"}, {"frequency_cm-1": 71, "symmetry": "A′ (⊥ b)", "relative_intensity": 11, "raman_active": true, "kinetic_energy": "Ge 54%, F 46%"}, {"frequency_cm-1": 75, "symmetry": "A″ (∥ b)", "relative_intensity": 1, "raman_active": true, "kinetic_energy": "Ge 61%, F 39%"}, {"frequency_cm-1": 78, "symmetry": "A′ (⊥ b)", "relative_intensity": 3, "raman_active": true, "kinetic_energy": "F 50%, Ge 50%"}, {"frequency_cm-1": 78, "symmetry": "A′ (⊥ b)", "relative_intensity": 2, "raman_active": true, "kinetic_energy": "F 54%, Ge 46%"}, {"frequency_cm-1": 80, "symmetry": "A″ (∥ b)", "relative_intensity": 0, "raman_active": true, "kinetic_energy": "Ge 57%, F 43%"}, {"frequency_cm-1": 83, "symmetry": "A′ (⊥ b)", "relative_intensity": 31, "raman_active": true, "kinetic_energy": "Ge 59%, F 41%"}, {"frequency_cm-1": 83, "symmetry": "A″ (∥ b)", "relative_intensity": 0, "raman_active": true, "kinetic_energy": "F 56%, Ge 44%"}, {"frequency_cm-1": 87, "symmetry": "A″ (∥ b)", "relative_intensity": 2, "raman_active": true, "kinetic_energy": "F 62%, Ge 38%"}, {"frequency_cm-1": 90, "symmetry": "A′ (⊥ b)", "relative_intensity": 19, "raman_active": true, "kinetic_energy": "F 72%, Ge 28%"}, {"frequency_cm-1": 91, "symmetry": "A″ (∥ b)", "relative_intensity": 3, "raman_active": true, "kinetic_energy": "F 54%, Ge 46%"}, {"frequency_cm-1": 91, "symmetry": "A′ (⊥ b)", "relative_intensity": 0, "raman_active": true, "kinetic_energy": "F 63%, Ge 37%"}, {"frequency_cm-1": 98, "symmetry": "A″ (∥ b)", "relative_intensity": 4, "raman_active": true, "kinetic_energy": "F 59%, Ge 41%"}, {"frequency_cm-1": 99, "symmetry": "A′ (⊥ b)", "relative_intensity": 81, "raman_active": true, "kinetic_energy": "F 58%, Ge 42%"}, {"frequency_cm-1": 103, "symmetry": "A″ (∥ b)", "relative_intensity": 0, "raman_active": true, "kinetic_energy": "Ge 51%, F 49%"}, {"frequency_cm-1": 106, "symmetry": "A′ (⊥ b)", "relative_intensity": 19, "raman_active": true, "kinetic_energy": "F 63%, Ge 37%"}, {"frequency_cm-1": 109, "symmetry": "A″ (∥ b)", "relative_intensity": 0, "raman_active": true, "kinetic_energy": "F 56%, Ge 44%"}, {"frequency_cm-1": 109, "symmetry": "A′ (⊥ b)", "relative_intensity": 9, "raman_active": true, "kinetic_energy": "F 66%, Ge 34%"}, {"frequency_cm-1": 110, "symmetry": "A′ (⊥ b)", "relative_intensity": 6, "raman_active": true, "kinetic_energy": "F 53%, Ge 47%"}, {"frequency_cm-1": 111, "symmetry": "A″ (∥ b)", "relative_intensity": 1, "raman_active": true, "kinetic_energy": "F 59%, Ge 41%"}, {"frequency_cm-1": 118, "symmetry": "A′ (⊥ b)", "relative_intensity": 3, "raman_active": true, "kinetic_energy": "Ge 55%, F 45%"}, {"frequency_cm-1": 119, "symmetry": "A″ (∥ b)", "relative_intensity": 2, "raman_active": true, "kinetic_energy": "F 52%, Ge 48%"}, {"frequency_cm-1": 119, "symmetry": "A′ (⊥ b)", "relative_intensity": 8, "raman_active": true, "kinetic_energy": "F 74%, Ge 26%"}, {"frequency_cm-1": 122, "symmetry": "A″ (∥ b)", "relative_intensity": 2, "raman_active": true, "kinetic_energy": "F 56%, Ge 44%"}, {"frequency_cm-1": 126, "symmetry": "A′ (⊥ b)", "relative_intensity": 5, "raman_active": true, "kinetic_energy": "F 55%, Ge 45%"}, {"frequency_cm-1": 130, "symmetry": "A′ (⊥ b)", "relative_intensity": 14, "raman_active": true, "kinetic_energy": "F 59%, Ge 41%"}, {"frequency_cm-1": 130, "symmetry": "A″ (∥ b)", "relative_intensity": 1, "raman_active": true, "kinetic_energy": "Ge 56%, F 44%"}, {"frequency_cm-1": 133, "symmetry": "A″ (∥ b)", "relative_intensity": 5, "raman_active": true, "kinetic_energy": "Ge 61%, F 39%"}, {"frequency_cm-1": 134, "symmetry": "A′ (⊥ b)", "relative_intensity": 2, "raman_active": true, "kinetic_energy": "Ge 65%, F 35%"}, {"frequency_cm-1": 138, "symmetry": "A″ (∥ b)", "relative_intensity": 0, "raman_active": true, "kinetic_energy": "F 53%, Ge 47%"}, {"frequency_cm-1": 141, "symmetry": "A′ (⊥ b)", "relative_intensity": 11, "raman_active": true, "kinetic_energy": "Ge 52%, F 48%"}, {"frequency_cm-1": 144, "symmetry": "A″ (∥ b)", "relative_intensity": 0, "raman_active": true, "kinetic_energy": "F 61%, Ge 39%"}, {"frequency_cm-1": 144, "symmetry": "A′ (⊥ b)", "relative_intensity": 0, "raman_active": true, "kinetic_energy": "F 57%, Ge 43%"}, {"frequency_cm-1": 149, "symmetry": "A″ (∥ b)", "relative_intensity": 7, "raman_active": true, "kinetic_energy": "F 72%, Ge 28%"}, {"frequency_cm-1": 152, "symmetry": "A′ (⊥ b)", "relative_intensity": 28, "raman_active": true, "kinetic_energy": "F 76%, Ge 24%"}, {"frequency_cm-1": 156, "symmetry": "A″ (∥ b)", "relative_intensity": 3, "raman_active": true, "kinetic_energy": "F 63%, Ge 37%"}, {"frequency_cm-1": 163, "symmetry": "A′ (⊥ b)", "relative_intensity": 40, "raman_active": true, "kinetic_energy": "F 55%, Ge 45%"}, {"frequency_cm-1": 164, "symmetry": "A′ (⊥ b)", "relative_intensity": 21, "raman_active": true, "kinetic_energy": "F 67%, Ge 33%"}, {"frequency_cm-1": 165, "symmetry": "A″ (∥ b)", "relative_intensity": 0, "raman_active": true, "kinetic_energy": "F 81%, Ge 19%"}, {"frequency_cm-1": 167, "symmetry": "A′ (⊥ b)", "relative_intensity": 30, "raman_active": true, "kinetic_energy": "F 73%, Ge 27%"}, {"frequency_cm-1": 169, "symmetry": "A″ (∥ b)", "relative_intensity": 1, "raman_active": true, "kinetic_energy": "F 73%, Ge 27%"}, {"frequency_cm-1": 173, "symmetry": "A″ (∥ b)", "relative_intensity": 0, "raman_active": true, "kinetic_energy": "F 84%, Ge 16%"}, {"frequency_cm-1": 181, "symmetry": "A″ (∥ b)", "relative_intensity": 1, "raman_active": true, "kinetic_energy": "F 83%, Ge 17%"}, {"frequency_cm-1": 186, "symmetry": "A″ (∥ b)", "relative_intensity": 0, "raman_active": true, "kinetic_energy": "F 77%, Ge 23%"}, {"frequency_cm-1": 191, "symmetry": "A′ (⊥ b)", "relative_intensity": 26, "raman_active": true, "kinetic_energy": "F 81%, Ge 19%"}, {"frequency_cm-1": 195, "symmetry": "A″ (∥ b)", "relative_intensity": 0, "raman_active": true, "kinetic_energy": "F 91%"}, {"frequency_cm-1": 200, "symmetry": "A″ (∥ b)", "relative_intensity": 2, "raman_active": true, "kinetic_energy": "F 84%, Ge 16%"}, {"frequency_cm-1": 203, "symmetry": "A′ (⊥ b)", "relative_intensity": 16, "raman_active": true, "kinetic_energy": "F 86%"}, {"frequency_cm-1": 204, "symmetry": "A″ (∥ b)", "relative_intensity": 3, "raman_active": true, "kinetic_energy": "F 86%"}, {"frequency_cm-1": 206, "symmetry": "A′ (⊥ b)", "relative_intensity": 16, "raman_active": true, "kinetic_energy": "F 71%, Ge 29%"}, {"frequency_cm-1": 210, "symmetry": "A′ (⊥ b)", "relative_intensity": 4, "raman_active": true, "kinetic_energy": "F 67%, Ge 33%"}, {"frequency_cm-1": 212, "symmetry": "A″ (∥ b)", "relative_intensity": 0, "raman_active": true, "kinetic_energy": "F 86%"}, {"frequency_cm-1": 213, "symmetry": "A′ (⊥ b)", "relative_intensity": 54, "raman_active": true, "kinetic_energy": "F 89%"}, {"frequency_cm-1": 214, "symmetry": "A″ (∥ b)", "relative_intensity": 0, "raman_active": true, "kinetic_energy": "F 75%, Ge 25%"}, {"frequency_cm-1": 217, "symmetry": "A′ (⊥ b)", "relative_intensity": 6, "raman_active": true, "kinetic_energy": "F 88%"}, {"frequency_cm-1": 220, "symmetry": "A′ (⊥ b)", "relative_intensity": 0, "raman_active": true, "kinetic_energy": "F 94%"}, {"frequency_cm-1": 221, "symmetry": "A″ (∥ b)", "relative_intensity": 0, "raman_active": true, "kinetic_energy": "F 90%"}, {"frequency_cm-1": 225, "symmetry": "A″ (∥ b)", "relative_intensity": 0, "raman_active": true, "kinetic_energy": "F 86%"}, {"frequency_cm-1": 230, "symmetry": "A″ (∥ b)", "relative_intensity": 0, "raman_active": true, "kinetic_energy": "F 87%"}, {"frequency_cm-1": 231, "symmetry": "A′ (⊥ b)", "relative_intensity": 17, "raman_active": true, "kinetic_energy": "F 84%, Ge 16%"}, {"frequency_cm-1": 233, "symmetry": "A′ (⊥ b)", "relative_intensity": 19, "raman_active": true, "kinetic_energy": "F 81%, Ge 19%"}, {"frequency_cm-1": 240, "symmetry": "A″ (∥ b)", "relative_intensity": 2, "raman_active": true, "kinetic_energy": "F 80%, Ge 20%"}, {"frequency_cm-1": 241, "symmetry": "A′ (⊥ b)", "relative_intensity": 9, "raman_active": true, "kinetic_energy": "F 89%"}, {"frequency_cm-1": 249, "symmetry": "A″ (∥ b)", "relative_intensity": 4, "raman_active": true, "kinetic_energy": "F 88%"}, {"frequency_cm-1": 251, "symmetry": "A′ (⊥ b)", "relative_intensity": 0, "raman_active": true, "kinetic_energy": "F 86%"}, {"frequency_cm-1": 265, "symmetry": "A′ (⊥ b)", "relative_intensity": 10, "raman_active": true, "kinetic_energy": "F 83%, Ge 17%"}, {"frequency_cm-1": 267, "symmetry": "A″ (∥ b)", "relative_intensity": 24, "raman_active": true, "kinetic_energy": "F 75%, Ge 25%", "motion": "stretches Ge–F"}, {"frequency_cm-1": 271, "symmetry": "A′ (⊥ b)", "relative_intensity": 45, "raman_active": true, "kinetic_energy": "F 79%, Ge 21%"}, {"frequency_cm-1": 276, "symmetry": "A″ (∥ b)", "relative_intensity": 18, "raman_active": true, "kinetic_energy": "F 69%, Ge 31%"}, {"frequency_cm-1": 282, "symmetry": "A″ (∥ b)", "relative_intensity": 21, "raman_active": true, "kinetic_energy": "F 84%, Ge 16%", "motion": "stretches Ge–F"}, {"frequency_cm-1": 288, "symmetry": "A′ (⊥ b)", "relative_intensity": 97, "raman_active": true, "kinetic_energy": "F 72%, Ge 28%", "motion": "stretches Ge–F"}, {"frequency_cm-1": 297, "symmetry": "A′ (⊥ b)", "relative_intensity": 6, "raman_active": true, "kinetic_energy": "F 94%"}, {"frequency_cm-1": 300, "symmetry": "A″ (∥ b)", "relative_intensity": 7, "raman_active": true, "kinetic_energy": "F 94%"}, {"frequency_cm-1": 302, "symmetry": "A′ (⊥ b)", "relative_intensity": 3, "raman_active": true, "kinetic_energy": "F 91%"}, {"frequency_cm-1": 304, "symmetry": "A″ (∥ b)", "relative_intensity": 10, "raman_active": true, "kinetic_energy": "F 80%, Ge 20%", "motion": "stretches Ge–F"}, {"frequency_cm-1": 310, "symmetry": "A′ (⊥ b)", "relative_intensity": 4, "raman_active": true, "kinetic_energy": "F 90%"}, {"frequency_cm-1": 312, "symmetry": "A″ (∥ b)", "relative_intensity": 13, "raman_active": true, "kinetic_energy": "F 92%"}, {"frequency_cm-1": 312, "symmetry": "A′ (⊥ b)", "relative_intensity": 4, "raman_active": true, "kinetic_energy": "F 90%"}, {"frequency_cm-1": 315, "symmetry": "A″ (∥ b)", "relative_intensity": 0, "raman_active": true, "kinetic_energy": "F 84%, Ge 16%"}, {"frequency_cm-1": 319, "symmetry": "A′ (⊥ b)", "relative_intensity": 46, "raman_active": true, "kinetic_energy": "F 74%, Ge 26%"}, {"frequency_cm-1": 319, "symmetry": "A″ (∥ b)", "relative_intensity": 56, "raman_active": true, "kinetic_energy": "F 78%, Ge 22%"}, {"frequency_cm-1": 322, "symmetry": "A″ (∥ b)", "relative_intensity": 8, "raman_active": true, "kinetic_energy": "F 78%, Ge 22%"}, {"frequency_cm-1": 326, "symmetry": "A′ (⊥ b)", "relative_intensity": 22, "raman_active": true, "kinetic_energy": "F 73%, Ge 27%", "motion": "stretches Ge–F"}, {"frequency_cm-1": 329, "symmetry": "A′ (⊥ b)", "relative_intensity": 28, "raman_active": true, "kinetic_energy": "F 74%, Ge 26%"}, {"frequency_cm-1": 331, "symmetry": "A″ (∥ b)", "relative_intensity": 25, "raman_active": true, "kinetic_energy": "F 70%, Ge 30%"}, {"frequency_cm-1": 333, "symmetry": "A′ (⊥ b)", "relative_intensity": 5, "raman_active": true, "kinetic_energy": "F 75%, Ge 25%"}, {"frequency_cm-1": 336, "symmetry": "A″ (∥ b)", "relative_intensity": 0, "raman_active": true, "kinetic_energy": "F 69%, Ge 31%"}, {"frequency_cm-1": 336, "symmetry": "A′ (⊥ b)", "relative_intensity": 6, "raman_active": true, "kinetic_energy": "F 73%, Ge 27%"}, {"frequency_cm-1": 341, "symmetry": "A″ (∥ b)", "relative_intensity": 40, "raman_active": true, "kinetic_energy": "F 69%, Ge 31%"}, {"frequency_cm-1": 342, "symmetry": "A′ (⊥ b)", "relative_intensity": 15, "raman_active": true, "kinetic_energy": "F 71%, Ge 29%"}, {"frequency_cm-1": 348, "symmetry": "A′ (⊥ b)", "relative_intensity": 4, "raman_active": true, "kinetic_energy": "F 73%, Ge 27%"}, {"frequency_cm-1": 349, "symmetry": "A″ (∥ b)", "relative_intensity": 37, "raman_active": true, "kinetic_energy": "F 76%, Ge 24%", "motion": "stretches Ge–F"}, {"frequency_cm-1": 356, "symmetry": "A′ (⊥ b)", "relative_intensity": 63, "raman_active": true, "kinetic_energy": "F 82%, Ge 18%", "motion": "stretches Ge–F"}, {"frequency_cm-1": 357, "symmetry": "A″ (∥ b)", "relative_intensity": 4, "raman_active": true, "kinetic_energy": "F 76%, Ge 24%", "motion": "stretches Ge–F"}, {"frequency_cm-1": 376, "symmetry": "A″ (∥ b)", "relative_intensity": 1, "raman_active": true, "kinetic_energy": "F 74%, Ge 26%", "motion": "stretches Ge–F"}, {"frequency_cm-1": 388, "symmetry": "A″ (∥ b)", "relative_intensity": 2, "raman_active": true, "kinetic_energy": "F 90%", "motion": "stretches Ge–F"}, {"frequency_cm-1": 389, "symmetry": "A′ (⊥ b)", "relative_intensity": 55, "raman_active": true, "kinetic_energy": "F 83%, Ge 17%", "motion": "stretches Ge–F"}, {"frequency_cm-1": 397, "symmetry": "A′ (⊥ b)", "relative_intensity": 47, "raman_active": true, "kinetic_energy": "F 89%", "motion": "stretches Ge–F"}, {"frequency_cm-1": 404, "symmetry": "A″ (∥ b)", "relative_intensity": 5, "raman_active": true, "kinetic_energy": "F 85%", "motion": "stretches Ge–F"}, {"frequency_cm-1": 421, "symmetry": "A′ (⊥ b)", "relative_intensity": 38, "raman_active": true, "kinetic_energy": "F 82%, Ge 18%", "motion": "stretches Ge–F"}, {"frequency_cm-1": 437, "symmetry": "A′ (⊥ b)", "relative_intensity": 12, "raman_active": true, "kinetic_energy": "F 93%", "motion": "stretches Ge–F"}, {"frequency_cm-1": 443, "symmetry": "A″ (∥ b)", "relative_intensity": 100, "raman_active": true, "kinetic_energy": "F 87%", "motion": "stretches Ge–F"}, {"frequency_cm-1": 452, "symmetry": "A″ (∥ b)", "relative_intensity": 6, "raman_active": true, "kinetic_energy": "F 91%", "motion": "stretches Ge–F"}, {"frequency_cm-1": 464, "symmetry": "A′ (⊥ b)", "relative_intensity": 5, "raman_active": true, "kinetic_energy": "F 91%", "motion": "stretches Ge–F"}, {"frequency_cm-1": 470, "symmetry": "A″ (∥ b)", "relative_intensity": 2, "raman_active": true, "kinetic_energy": "F 95%", "motion": "stretches Ge–F"}, {"frequency_cm-1": 475, "symmetry": "A′ (⊥ b)", "relative_intensity": 97, "raman_active": true, "kinetic_energy": "F 87%", "motion": "stretches Ge–F"}, {"frequency_cm-1": 485, "symmetry": "A″ (∥ b)", "relative_intensity": 10, "raman_active": true, "kinetic_energy": "F 86%", "motion": "stretches Ge–F"}, {"frequency_cm-1": 497, "symmetry": "A′ (⊥ b)", "relative_intensity": 20, "raman_active": true, "kinetic_energy": "F 88%", "motion": "stretches Ge–F"}, {"frequency_cm-1": 508, "symmetry": "A″ (∥ b)", "relative_intensity": 27, "raman_active": true, "kinetic_energy": "F 85%", "motion": "stretches Ge–F"}, {"frequency_cm-1": 554, "symmetry": "A″ (∥ b)", "relative_intensity": 0, "raman_active": true, "kinetic_energy": "F 81%, Ge 19%", "motion": "stretches Ge–F"}, {"frequency_cm-1": 557, "symmetry": "A′ (⊥ b)", "relative_intensity": 8, "raman_active": true, "kinetic_energy": "F 81%, Ge 19%", "motion": "stretches Ge–F"}, {"frequency_cm-1": 564, "symmetry": "A′ (⊥ b)", "relative_intensity": 97, "raman_active": true, "kinetic_energy": "F 79%, Ge 21%", "motion": "stretches Ge–F"}, {"frequency_cm-1": 572, "symmetry": "A′ (⊥ b)", "relative_intensity": 4, "raman_active": true, "kinetic_energy": "F 80%, Ge 20%", "motion": "stretches Ge–F"}, {"frequency_cm-1": 573, "symmetry": "A″ (∥ b)", "relative_intensity": 0, "raman_active": true, "kinetic_energy": "F 81%, Ge 19%", "motion": "stretches Ge–F"}, {"frequency_cm-1": 576, "symmetry": "A″ (∥ b)", "relative_intensity": 37, "raman_active": true, "kinetic_energy": "F 79%, Ge 21%", "motion": "stretches Ge–F"}, {"frequency_cm-1": 587, "symmetry": "A″ (∥ b)", "relative_intensity": 15, "raman_active": true, "kinetic_energy": "F 74%, Ge 26%", "motion": "stretches Ge–F"}, {"frequency_cm-1": 589, "symmetry": "A′ (⊥ b)", "relative_intensity": 14, "raman_active": true, "kinetic_energy": "F 77%, Ge 23%", "motion": "stretches Ge–F"}, {"frequency_cm-1": 611, "symmetry": "A″ (∥ b)", "relative_intensity": 18, "raman_active": true, "kinetic_energy": "F 72%, Ge 28%", "motion": "stretches Ge–F"}, {"frequency_cm-1": 618, "symmetry": "A′ (⊥ b)", "relative_intensity": 41, "raman_active": true, "kinetic_energy": "F 71%, Ge 29%", "motion": "stretches Ge–F"}, {"frequency_cm-1": 621, "symmetry": "A′ (⊥ b)", "relative_intensity": 2, "raman_active": true, "kinetic_energy": "F 95%", "motion": "stretches Ge–F"}, {"frequency_cm-1": 623, "symmetry": "A″ (∥ b)", "relative_intensity": 3, "raman_active": true, "kinetic_energy": "F 93%", "motion": "stretches Ge–F"}]}, "ground_state": {"method": "r²SCAN+rVV10", "program": "dft", "energy_above_hull_meV_per_atom": 9, "magnetic_order": "none"}, "notes_on_the_results": {"notes": ["The second strongest line, at 288 cm⁻¹, is 97% as strong as the strongest, so a small error could make them change places.", "The Born charges, as means over directions and each element's atoms, are 3.04 for Ge and −1.33 for F. A line's dipole needn't follow from the mean Born charges, since their principal values run from 2.42 to 4.21 for Ge and from −3.26 to −0.40 for F."]}, "run_times": {"this_property": ["r²SCAN+rVV10 finite-difference Γ-point phonons with their ground state (46 atoms, 18 k-points): 29 min on 16 vCPUs (Intel Xeon).", "r²SCAN DFPT permittivity and Born charges with their ground state (46 atoms, 18 k-points, further k-points of its own for the field's response): 34 s on 16 vCPUs (AMD EPYC 9R45).", "Together these used 8.0 vCPU-hours."]}}